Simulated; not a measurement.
{"formula": "ScAg", "space_group": "Pm-3m", "property": "relaxed structure and ground state", "method": {"name": "vdW-DF-cx", "program": "VASP 6.6.1", "in_general": "The crystal is relaxed with density functional theory in VASP, a plane-wave PAW code, using vdW-DF-cx, a nonlocal van der Waals functional, with spin. DFT starts from a learned potential's guess (PET-MAD or PET-OMat) where that lies near the starting structure, and from the starting structure too where the guess goes far. A few collinear magnetic orders are tried wherever a moment survives, and the relaxation keeps the starting symmetry unless such an order lowers it. All this is at 0 K, for perfectly ordered crystals, without zero-point energy, spin–orbit coupling or a Hubbard U. VASP gives the energies, forces and stresses, and our own optimiser moves the atoms and the cell, with the stress corrected for the finite cutoff."}, "values": {"volume_Å3_per_atom": 19.41, "density_g_per_cm3": 6.54, "formation_energy_eV_per_atom": -0.311, "band_gap_eV": 0.0, "magnetic_order": "none"}, "structure": {"cell": {"a": 3.386}, "sites": [["Sc", "1a", 0, 0, 0], ["Ag", "1b", 0.5, 0.5, 0.5]], "relaxed_in": "vdW-DF-cx", "starting_structure": "a measured one from the Crystallography Open Database", "before_relaxation": {"space_group": "Pm-3m", "cell": {"a": 3.412}, "sites": [["Sc", "1a", 0, 0, 0], ["Ag", "1b", 0.5, 0.5, 0.5]]}}, "measured": ["Measured at an unlisted temperature: a = 3.412 Å (Transactions of the Metallurgical Society of AIME 224, 1082, 1962; COD 1509537). The relaxed volume is 2.3% smaller."], "notes_on_the_results": {"notes": ["Relaxed ScAg: space group Pm-3m, 2 atoms in the primitive cell, 19.41 Å³ per atom, 6.54 g/cm³", "Neighbours: Sc has 8 Ag at 2.93 Å and 6 Sc at 3.39 Å. Ag has 8 Sc at 2.93 Å and 6 Ag at 3.39 Å.", "Formation energy: −0.311 eV per atom, from hcp Sc (space group P6_3/mmc) and fcc Ag (space group Fm-3m).", "Magnetism: no moments. No lower state came from starting with parallel or opposed spins.", "Band gap (vdW-DF-cx): none, so it is a metal. The density of states at the Fermi level, averaged over about 0.1 eV, is 0.74 per eV per atom."]}, "run_times": {"this_calculation": ["VASP, vdW-DF-cx single point, 7 runs (light settings): from 14 s (2 atoms, 108 k-points, spin-polarised) to 54 s (4 atoms, 512 k-points, spin-polarised) on 16 vCPUs, summing to 3.4 min.", "The learned potential PET-OMat, finite-difference Hessian to precondition DFT's relaxation, 2 runs (2 atoms): 6 to 7 s each on 4 vCPUs (Intel Xeon).", "VASP, vdW-DF-cx relaxation, 2 runs (2 atoms, 3 steps): 43 s (1,372 k-points) and 57 s (2,916 k-points) on 16 vCPUs (AMD EPYC).", "VASP, vdW-DF-cx single point with band energies (2 atoms, 1,024 k-points, bands at 118 k-points): 24 s on 16 vCPUs (Intel Xeon).", "Together these used 89 vCPU-minutes."]}}